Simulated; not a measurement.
{"reaction": "Si(CF3)(NMe2)3 → Si(NMe2)3 + CF3", "what": "Loss of CF3 from tris(dimethylamino)(trifluoromethyl)silane as a radical, in the gas", "ligands": {"CF3": "trifluoromethyl", "NMe2": "dimethylamido"}, "about": "Each species is calculated as one uncharged molecule in vacuum, in its lowest form found, whatever its form in a real solid, liquid or vapour. Molecules are chosen to fill series, and some have never been made.", "series": ["Loss of CF3 from M(CF3)(NMe2)3 as a radical, in the gas", "Loss of X from Si(NMe2)3X as a radical, in the gas", "Loss of CF3 from Si(CF3)Z3 as a radical, in the gas"], "method": {"program": "The DFT code, in Gaussian basis sets, with all electrons and scalar relativity (X2C).", "structures": "Shapes, conformers and spins were searched with the learned potential OrbMol-v2. The lowest few of each spin were then relaxed in PBE0-D3(BJ), which also gave the harmonic vibrations. That used x2c-TZVPPall on C and H, and the energies' basis on other atoms.", "energies": "Single points on those structures, each with a search for lower electronic states, in x2c-TZVPPall (quadruple zeta from K on) with added diffuse functions, and with no counterpoise correction. Open shells are unrestricted, and so is a singlet where that lowers it. Each species has the spin that is lowest in ωB97M-V, which is the main method. ωB97M(2) is a double hybrid.", "CCSD(T)": "On restricted Hartree–Fock orbitals, in x2c-TZVPPall, plus MP2's change on going to x2c-QZVPPall with added diffuse functions. Hf to Hg instead have cc-pwCVTZ-PP and cc-pwCVQZ-PP, with core potentials. The valence is correlated, with any shells just under it, and the rest is frozen. It isn't extrapolated to a complete basis.", "thermal_terms": "An ideal gas at 1 bar, of rigid rotors with PBE0-D3(BJ)'s unscaled harmonic vibrations. The entropy of modes under about 100 cm⁻¹ is damped by Grimme's formula. Only one conformer counts, so entropies and free energies of floppy molecules are rough. All the methods share these terms, and the spin–orbit shift.", "charges_and_bond_orders": "Intrinsic charges and spin populations come from the DFT code's own form of intrinsic atomic orbitals, and bond orders are Wiberg–Mayer indices in similar orbitals.", "spin_orbit_coupling": "Only degenerate radicals' first-order lowering is counted, from their PBE0 orbitals, or for a free atom from the DFT code's built-in PBE atom."}, "check_against_measurements": "On 36 measured main-group bond enthalpies (nearly all to H, halogens or alkyls, and none of them to Ga or In), ωB97M-V is off by a mean of 10 kJ/mol (3.1%), and passes the marks that were set beforehand. Its changes between like molecules are 18% off, and 40 of the 40 clear ones have the right sign. The other methods' mean errors are PBE0-D3(BJ) 4.7% on 39, r²SCAN-D4 5.4% on 39, ωB97M(2) 3.3%, CCSD(T) 3.3% on 38. Cases that the two ωB97M functionals were probably fitted to don't count for those.", "check_of_the_search": "Of 139 random reactions that were searched again, with 2.5 times the effort and other random starts, 0 of 263 species and 2 of 32 saddles came out over 4 kJ/mol lower. The largest fall in a barrier was 41 kJ/mol (13%). The reaction enthalpies moved by a mean of 0.1 kJ/mol (0.04%). That leaves out 1 whose repeat hadn't ended.", "products_less_reactants": {"enthalpy_at_298_K_kJ_per_mol": {"ωB97M-V": 404.6, "PBE0-D3(BJ)": 362.8, "r²SCAN-D4": 353.6, "ωB97M(2)": 396.0, "CCSD(T)": 392.0}, "agreement": "The 5 values agree on its sign. They span 51 kJ/mol, or 13% of ωB97M-V's.", "its_parts_kJ_per_mol": {"ωB97M-V electronic energy": 413.3, "spin–orbit shift": 0.0, "PBE0-D3(BJ) zero-point energy": -9.5, "heating to 298 K": 0.8}, "PBE0-D3(BJ)_entropy_at_298_K_J_per_mol_K": 190, "ωB97M-V_Gibbs_energy_at_1_bar_kJ_per_mol": {"298 K": 348, "500 K": 308, "700 K": 270}, "D3(BJ)_dispersion's_part_of_PBE0's_value_kJ_per_mol": 15.3}, "the_broken_bond_in_PBE0-D3(BJ)": {"ligand": "CF3", "distances_Å": {"Si–C": 1.959}, "bond_order": 0.7, "relaxed_force_constant_N_per_m": 231, "ligand's_intrinsic_charge_e": -0.37, "ligand's_Bader_charge_e": -0.8, "electronic_energy_to_part_the_unrelaxed_fragments_kJ_per_mol": 407, "their_relaxation_afterwards_kJ_per_mol": {"the rest": -6, "the ligand": -29}}, "ceilings_on_the_rate": {"method": "A rough ceiling, as no path was searched: the equilibrium constant, times the rate at which the two products would rejoin if every collision of hard spheres 5 Å across did so, and at most kT/h. A barrier to rejoining, a change of spin or the need to line up makes the real rate lower, perhaps by powers of ten. It's the forward rate alone, in the high-pressure limit, so a small molecule at a reactor's pressure can be far slower, and a surface far faster. The rates aren't checked against measurements, and an error of 10 kJ/mol changes one 8-fold at 300 °C. The methods share their entropies, whose error can be tenfold too, and isn't in the spread.", "200 °C": {"log10_of_the_rate_per_s": {"ωB97M-V": -24.9, "PBE0-D3(BJ)": -20.3, "r²SCAN-D4": -19.3, "ωB97M(2)": -23.9, "CCSD(T)": -23.5}, "spread_across_methods_in_powers_of_ten": 5.6, "in_ωB97M-V": {"set_by": "the products' parting", "ΔH_kJ_per_mol": 402, "log10_of_the_prefactor_of_exp(−ΔH/RT)_per_s": 19.5}}, "300 °C": {"log10_of_the_rate_per_s": {"ωB97M-V": -17.1, "PBE0-D3(BJ)": -13.3, "r²SCAN-D4": -12.5, "ωB97M(2)": -16.3, "CCSD(T)": -16.0}, "spread_across_methods_in_powers_of_ten": 4.6, "in_ωB97M-V": {"set_by": "the products' parting", "ΔH_kJ_per_mol": 401, "log10_of_the_prefactor_of_exp(−ΔH/RT)_per_s": 19.4}}, "400 °C": {"log10_of_the_rate_per_s": {"ωB97M-V": -11.7, "PBE0-D3(BJ)": -8.4, "r²SCAN-D4": -7.7, "ωB97M(2)": -11.0, "CCSD(T)": -10.7}, "spread_across_methods_in_powers_of_ten": 4.0, "in_ωB97M-V": {"set_by": "the products' parting", "ΔH_kJ_per_mol": 400, "log10_of_the_prefactor_of_exp(−ΔH/RT)_per_s": 19.3}}}, "species": [{"species": "Si(CF3)(NMe2)3", "name": "tris(dimethylamino)(trifluoromethyl)silane", "formula": "C7H18F3N3Si", "spin": "singlet", "starts_relaxed": {"by the learned potential": 32, "by DFT, until clearly higher": 1}, "in_PBE0-D3(BJ)": {"bonds_to_the_centre": [{"ligand": "CF3", "count": 1, "distances_Å": {"Si–C": 1.959}, "bond_order": 0.7, "relaxed_force_constant_N_per_m": 231, "ligand's_intrinsic_charge_e": -0.37}, {"ligand": "NMe2", "count": 3, "distances_Å": {"Si–N": 1.702}, "bond_order": 0.85, "relaxed_force_constant_N_per_m": 456, "ligand's_intrinsic_charge_e": -0.34}], "angles_degrees": {"C–Si–N": [106, 107], "N–Si–N": [112, 113]}, "centre's_charge_e": {"intrinsic": 1.38, "Bader": 3.09}, "dipole_moment_D": 3.16, "highest_filled_level_eV": -6.42, "orbital_gap_eV": 6.09, "zero_point_energy_kJ_per_mol": 691.9, "entropy_at_298_K_J_per_mol_K": 584, "strongest_harmonic_infrared_bands_[cm⁻¹,km/mol]": [[1031, 365], [1092, 457], [1345, 234], [2992, 490], [3028, 231]], "atoms_Å": "Si 0.000 0.000 0.000; F -2.656 0.669 -0.491; C -1.600 1.106 0.233; F -1.404 2.393 -0.140; F -2.027 1.155 1.516; C 0.072 0.755 -2.649; N 0.141 -0.302 -1.669; C 0.323 -1.613 -2.237; H 0.986 0.795 -3.256; H -0.775 0.614 -3.331; H -0.048 1.726 -2.167; H 1.258 -1.674 -2.810; H 0.361 -2.364 -1.449; H -0.499 -1.871 -2.917; C 2.524 1.157 -0.129; N 1.310 0.904 0.603; C 1.276 1.515 1.909; H 3.401 0.776 0.411; H 2.677 2.231 -0.291; H 2.489 0.667 -1.101; H 0.346 1.276 2.427; H 1.350 2.608 1.843; H 2.106 1.162 2.535; C -1.482 -2.184 0.793; N -0.262 -1.420 0.900; C 0.704 -1.989 1.804; H -1.993 -2.255 1.761; H -1.283 -3.206 0.445; H -2.171 -1.721 0.087; H 1.598 -1.366 1.843; H 0.298 -2.071 2.820; H 1.006 -2.996 1.487"}}, {"species": "Si(NMe2)3", "name": "tris(dimethylamido)silicon", "formula": "C6H18N3Si", "spin": "doublet", "⟨S²⟩_in_ωB97M-V": 0.752, "starts_relaxed": {"by the learned potential": 32, "by DFT, until clearly higher": 1}, "in_PBE0-D3(BJ)": {"bonds_to_the_centre": [{"ligand": "NMe2", "count": 3, "distances_Å": {"Si–N": 1.728}, "bond_order": 0.89, "relaxed_force_constant_N_per_m": 370, "ligand's_intrinsic_charge_e": -0.33}], "angles_degrees": {"N–Si–N": [108, 110]}, "centre's_charge_e": {"intrinsic": 1.02, "Bader": 2.32}, "centre's_intrinsic_spin_population": 0.68, "dipole_moment_D": 0.96, "highest_filled_level_eV": -4.45, "orbital_gap_eV": 3.3, "zero_point_energy_kJ_per_mol": 650.1, "entropy_at_298_K_J_per_mol_K": 510, "strongest_harmonic_infrared_bands_[cm⁻¹,km/mol]": [[1016, 439], [1243, 182], [1325, 171], [2982, 630], [3016, 274]], "atoms_Å": "Si 0.000 0.000 0.000; C -2.294 -1.256 -1.024; N -1.234 -1.208 -0.052; C -1.082 -2.426 0.703; H -3.261 -1.434 -0.537; H -2.355 -0.309 -1.560; H -2.146 -2.060 -1.758; H -0.238 -2.343 1.391; H -0.901 -3.293 0.054; H -1.980 -2.638 1.297; C 0.064 0.941 -2.590; N -0.280 1.191 -1.214; C -0.769 2.521 -0.964; H -0.813 1.019 -3.247; H 0.477 -0.064 -2.700; H 0.816 1.653 -2.955; H -0.973 2.652 0.098; H -1.700 2.715 -1.516; H -0.042 3.284 -1.272; C 1.098 1.516 2.009; N -0.021 0.727 1.562; C -1.047 0.552 2.556; H 1.855 1.578 1.225; H 1.572 1.080 2.899; H 0.791 2.539 2.265; H -0.662 0.051 3.454; H -1.862 -0.047 2.151; H -1.459 1.520 2.874"}}, {"species": "CF3", "name": "trifluoromethyl radical", "formula": "CF3", "smiles": "F[C](F)F", "spin": "doublet", "⟨S²⟩_in_ωB97M-V": 0.752}], "run_times": ["search over shapes, conformers and spins, with the learned potential OrbMol-v2, 3 runs (4 to 32 atoms): 13 to 171 s each on 4 vCPUs (AMD EPYC).", "PBE0-D3(BJ) relaxations and vibrations, in the DFT code, 2 runs (28 to 32 atoms): 95 to 192 s each on 16 vCPUs (AMD EPYC).", "single points in four functionals, with PBE0's charges and bond orders, in the DFT code, 2 runs (28 to 32 atoms): 55 to 178 s each on 16 vCPUs (AMD EPYC).", "PBE0-D3(BJ) relaxations and vibrations, in the DFT code (4 atoms): 25 s on 4 vCPUs (AMD EPYC).", "single points in four functionals, with PBE0's charges and bond orders, in the DFT code (4 atoms): 10 s on 4 vCPUs (AMD EPYC).", "CCSD(T) in a triple-zeta basis, and MP2 in a quadruple-zeta one, in the DFT code, 2 runs (28 to 32 atoms): 60 to 67 s each on one H200.", "CCSD(T) in a triple-zeta basis, and MP2 in a quadruple-zeta one, in the DFT code (4 atoms): 17 s on 4 vCPUs (AMD EPYC).", "PBE0-D3(BJ) single points of the two unrelaxed fragments, in the DFT code (28 atoms): 10 s on 8 vCPUs (AMD EPYC)."]}